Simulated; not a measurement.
{"formula": "GaAlP2", "space_group": "R3m", "property": "point defect", "of": {"defect": "Si on Ga's site"}, "method": {"name": "r²SCAN supercell at one k-point, searched from several starting structures in PBEsol, corrected for its size, and set against HSE06's band edges", "program": "VASP 6.6.1, with our DFT code for the band edges and the permittivity, and pydefect 0.10.1 for the correction", "known_error": "Twenty donors' levels were 0.15 eV from measured ones on average, but the seven deeper than 0.1 eV were 0.4 off and the worst 1.4; formation energies were 0.5 eV off for Schottky and Frenkel pairs, nearly all in halides, and a like calculation of neutral oxygen vacancies was 0.8 eV off."}, "notes": ["Charges from +1 to −1 were calculated, in a supercell of 48 atoms whose images lie 10.2 Å apart. There, at one mean-value k-point, away from Γ, VASP relaxed nine defect structures with PBEsol, and then, with r²SCAN, the best at each charge that the defect held. A relaxation stops, often at its first step in the second functional, once it is predicted to gain under 4 meV more in the first or 8 meV in the second, and that gain is counted. One that runs out of steps may have up to 50 meV left. The size correction (after Kumagai and Oba) uses a static permittivity of 10.4 to 10.5 by axis.", "Only the nearest neighbours are listed, so longer bonds may be left out.", "The remaining notes are on the crystal's structure and ground state.", "The gap in r²SCAN is typically 20 to 30% too narrow, by our tests."], "values": {"host_band_gap_eV": 2.26, "stable_charges": [1, 0], "transition_levels": [{"charges": "+1/0", "above_valence_band_eV": 2.21, "below_conduction_band_eV": 0.05, "kind": "shallow donor"}], "formation_energy_with_fermi_level_at_valence_band_top_eV": {"+1": -1.07, "0": 1.14, "-1": 3.69}, "formation_energy_with_fermi_level_in_mid_gap_eV": 0.06, "growth_for_these_energies": {"favours_the_defect": "most", "chemical_potentials_from_elements_at_0_K_eV": {"Si": 0.0, "Ga": -0.69}, "in_equilibrium_with": ["solid AlP from the Materials Project", "solid SiP from the Materials Project"]}}, "structure": {"cell": {"a": 3.866, "c": 18.936}, "sites": [["Ga", "3a", 0, 0, 0], ["Al", "3a", 0, 0, 0.4997], ["P", "3a", 0, 0, 0.125], ["P", "3a", 0, 0, 0.6249]], "relaxed_in": "r²SCAN", "starting_structure": "a guess, made by putting other elements into another crystal's structure, and relaxing or resizing it with learned potentials"}, "ground_state": {"method": "r²SCAN", "program": "our DFT code", "energy_above_hull_meV_per_atom": 3, "magnetic_order": "none"}, "notes_on_the_results": {"notes": ["Aligned by the mean electrostatic potential, HSE06's valence-band top lies 0.29 eV below r²SCAN's, and its conduction-band bottom 0.09 eV above r²SCAN's, whose gap is 1.89 eV with the supercell's settings. Unless it is said below, a deep level stays put while those edges move, so its depth changes by that edge's shift.", "The level (+1/0) is shallow: no deeper state of its electron was found by a search that began in PBEsol, and a hydrogen-like model with a calculated band mass of 0.42 free-electron masses binds it by roughly 0.053 eV. No negative state was found to be stable in the gap (though the crossing (+1/−1) lies only 0.12 eV inside the conduction band).", "At a charge of +1, it has 4 P at 2.28 Å, where Ga had 4 P at 2.37 Å.", "At a charge of −1 it or the atoms near it can rearrange, but the best such structure that was found misses being stable by 0.29 eV where it comes nearest: it has 3 P at 2.28 Å, where Ga had 4 P at 2.37 Å (of which 1 P is now 3.49 Å away), and lies 1.2 Å off the site.", "These energies put the crystal 3 meV per atom above its competing phases of other formulas, which is within the functional's error, so it is taken as level with them, which narrows the chemical potentials' range or fixes them.", "With the Fermi level less than 1.07 eV above the valence-band top its energy is below zero, so it would form until it had pushed the Fermi level back."]}, "run_times": {"this_property": ["Our DFT code, r²SCAN single point (4 atoms, 108 k-points): 4 s on 4 vCPUs (AMD EPYC).", "Our DFT code, HSE06 single point with band energies (4 atoms, 108 k-points, bands at 1 k-point): 13 s on 16 vCPUs (AMD EPYC).", "Our DFT code, r²SCAN single point with band energies (4 atoms, 256 k-points, bands at 4 k-points): 3 s on 4 vCPUs (AMD EPYC).", "Our DFT code, r²SCAN DFPT Γ-point phonons, permittivity and Born charges with their ground state (4 atoms, 196 k-points, further k-points of its own for the field's response): 23 s on 4 vCPUs (AMD EPYC).", "pydefect, finite-size charge corrections, 8 runs: 2 s each on 4 vCPUs (AMD EPYC), summing to 16 s.", "Its runs, timed or not, include those on the perfect crystal, and any on an element, but not those behind its hull of competing phases."]}}